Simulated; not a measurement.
{"material": "amorphous SiO₂/largely crystalline HfO₂ with an oxide layer of 75% Ba and 25% B", "family": "dipole layers between amorphous silica and largely crystalline hafnia", "design": {"dopant": "B", "codopant": "Ba", "share": 75}, "added_cations_1e14_per_cm2": {"B": 1.81, "Ba": 5.44}, "method": "Learned potentials made this structure. NEP89 quenched the two films, and PET-MAD relaxed them, and then, with every mass set to 25 u, melted the middle of the stack at 5000 K, held it at 3200 K for 4.5 ps, cooled it to 1400 K in 9 ps and then to 100 K, and relaxed it. r²SCAN at 500 eV (PAW, Γ point, dipole correction) then relaxed it for up to 12 steps, towards 0.12 eV/Å. Atoms tagged 0 stayed where the potentials put them, and those tagged 2 moved as one body. The undoped stacks' and crystalline oxides' values were calculated beforehand in the DFT code, with the same PAW files. A threshold shift is the vacuum step of a blank, which is the same stack with a layer of HfO₂, less this stack's.", "check_against_measurements": "This method missed its check: for six elements, differences between mean shifts were 0.32 V off, where 0.25 was allowed and predicting no change gives 0.44. That supports a large change's direction, and not its size. The other quantities are unchecked. No measured shift was compared for B. No measured shift was compared for Ba.", "limits": "There is no silicon channel, gate metal or fixed charge, and the layer was put at the interface by hand. The potentials have no explicit long-range electrostatics. PET-MAD's energies favour large dipoles more than r²SCAN's do, so it probably exaggerates differences between layers. The slab's free faces can set its gap. The melt's height is fixed by an assumed volume for each oxide, which the added thickness mostly repeats.", "note": "This is one small glass. Its step scatters from glass to glass by 0.6 to 1.2 V, depending on the layer, so only the mean of many is a prediction. A state's shares are as the DFT code divides it among the atoms, and another division would give other shares.", "zero_of_the_shifts": "The blank only adds HfO₂ to HfO₂, which should shift nothing, yet its vacuum step lies 0.26 ± 0.05 V from that of the stack with no layer, for an unknown cause. So the zero of these shifts is unsure by about that much, and those from the blank were mostly more negative than the measured ones.", "threshold_shift_of_all_cells_V": {"mean": -1.201, "standard_error": 0.093, "cells": 127, "mean_from_the_stack_with_no_layer": -0.94}, "r2SCAN": {"vacuum_step_hafnia_less_silica_eV": 0.267, "slab_gap_eV": 3.38, "highest_filled_state_shares": {"O": 0.93, "Si": 0.0, "Hf": 0.03, "Ba": 0.03, "B": 0.0}, "lowest_empty_state_shares": {"O": 0.65, "Si": 0.14, "Hf": 0.01, "Ba": 0.21, "B": 0.0}, "threshold_shift_V": -1.695, "largest_force_left_eV_per_angstrom": 0.635, "dopants": {"B": {"effective_coordination_number": 2.96, "oxygen_bond_angstrom": 1.394, "share_of_its_oxygens_on_Si": 0.17, "share_of_its_oxygens_on_Hf": 0.67}, "Ba": {"effective_coordination_number": 4.29, "oxygen_bond_angstrom": 2.597, "share_of_its_oxygens_on_Si": 0.3, "share_of_its_oxygens_on_Hf": 0.65}}, "Si_O_Si_bridges": 47, "oxygens_on_one_Si": 3, "O_O_bonds": 0}, "structure_from_the_learned_potentials": {"cell_angstrom": [10.5, 10.5, 30.0], "elements": "O Si Si Si O O O Si O O O Si Si O Si O Si Si Si O Si O O Si O O O Si Si O O O O O Si O O Si O O Si O O O O Si O O Si O O O O Si O Si O O O Si Si O O Si O O O O O O O O O O O O O O O Hf O O O Hf O O O Hf O O Hf O Hf O O O O Hf O O O Hf O O Hf O O Hf Hf Hf O O O Hf O Hf O O O O O Hf Hf Hf Hf O O O Hf Hf O O Hf O O O Hf Hf Hf O Hf O O O O Ba Ba Ba Ba B O Ba O O O O Ba O O B O", "tags": "00111100000110111001000110100110001110100111110011010100111110001101111012212111111212121221211121122221122121122121221212122111122212221121222111111111111111111", "positions_angstrom": [[3.377, 3.662, 6.174], [4.443, 4.417, 7.157], [7.098, 6.479, 9.354], [3.208, 1.226, 12.545], [7.348, 3.771, 12.359], [1.388, 6.34, 12.193], [4.053, 10.207, 8.622], [3.452, 9.07, 7.619], [10.32, 10.194, 5.987], [0.429, 7.787, 7.27], [9.6, 4.135, 7.485], [3.369, 8.897, 12.247], [4.672, 10.397, 10.13], [0.727, 4.237, 5.53], [3.024, 3.564, 14.335], [3.93, 1.026, 11.073], [0.723, 7.726, 11.563], [1.226, 7.245, 8.619], [0.24, 4.218, 8.604], [1.509, 3.436, 14.752], [5.361, 7.169, 7.102], [0.87, 9.965, 8.442], [9.397, 2.346, 5.496], [8.209, 7.79, 11.904], [0.747, 1.259, 10.263], [4.699, 8.564, 6.715], [7.783, 3.111, 10.152], [9.644, 3.925, 5.898], [10.428, 0.563, 9.117], [1.782, 8.887, 11.934], [9.0, 10.48, 9.762], [4.219, 6.012, 7.035], [7.773, 5.666, 8.129], [6.551, 6.678, 6.11], [0.887, 2.623, 11.147], [5.037, 3.435, 11.01], [10.468, 3.665, 10.07], [0.819, 9.331, 6.942], [4.004, 4.028, 15.587], [2.749, 7.837, 8.457], [1.814, 3.294, 6.376], [8.122, 7.244, 10.341], [1.694, 1.732, 12.428], [3.487, 10.203, 13.234], [3.299, 4.844, 13.294], [2.991, 6.024, 12.252], [6.019, 4.172, 6.765], [0.948, 5.666, 8.715], [7.735, 0.046, 10.79], [6.275, 0.185, 10.046], [9.992, 1.498, 7.864], [9.816, 7.865, 12.305], [1.41, 1.772, 5.966], [3.71, 4.076, 10.246], [2.364, 9.515, 6.491], [7.235, 5.285, 6.62], [3.697, 7.399, 12.873], [2.353, 3.405, 10.765], [0.553, 7.764, 9.991], [8.491, 2.745, 11.643], [6.564, 3.932, 10.869], [4.112, 3.984, 8.682], [5.928, 7.349, 8.63], [10.37, 1.303, 6.282], [6.39, 5.436, 10.374], [10.0, 2.871, 12.201], [1.483, 3.366, 7.974], [7.627, 9.288, 11.795], [4.354, 9.025, 10.978], [3.848, 2.284, 13.657], [3.586, 5.638, 10.804], [8.346, 4.826, 5.503], [10.466, 6.79, 18.874], [3.387, 5.326, 22.686], [10.386, 0.074, 22.683], [8.665, 1.458, 20.79], [6.886, 7.853, 22.496], [8.546, 3.984, 20.336], [1.645, 0.129, 17.007], [3.356, 8.159, 20.415], [5.384, 3.983, 20.048], [1.645, 1.51, 20.749], [5.158, 9.2, 20.552], [10.387, 3.852, 24.072], [3.272, 6.848, 18.857], [8.635, 2.558, 24.443], [0.008, 4.29, 18.711], [1.636, 1.188, 22.966], [6.8, 1.488, 18.86], [5.136, 7.81, 24.451], [3.387, 3.85, 24.069], [10.354, 9.53, 18.837], [5.138, 1.187, 22.966], [4.889, 5.811, 16.823], [1.623, 9.25, 20.607], [10.382, 1.567, 18.789], [3.385, 2.599, 22.482], [8.664, 0.182, 19.03], [5.131, 1.503, 20.854], [1.64, 4.998, 24.503], [3.386, 0.072, 22.68], [8.636, 6.444, 22.983], [1.636, 2.558, 24.437], [7.595, 4.148, 17.77], [1.632, 5.466, 19.267], [8.637, 10.254, 24.5], [10.387, 5.328, 22.69], [6.921, 8.046, 20.375], [10.386, 9.107, 24.078], [1.624, 0.2, 19.019], [3.291, 4.328, 18.778], [5.136, 2.556, 24.438], [10.379, 2.603, 22.485], [8.78, 5.537, 18.983], [5.137, 4.997, 24.502], [10.372, 8.169, 20.382], [10.378, 7.854, 22.497], [8.634, 7.811, 24.458], [3.348, 9.473, 18.814], [6.885, 2.601, 22.483], [6.866, 6.609, 18.849], [8.636, 1.191, 22.968], [6.915, 2.728, 20.416], [5.139, 6.439, 22.979], [6.888, 3.85, 24.071], [8.62, 9.22, 20.632], [5.071, 6.673, 20.784], [1.635, 4.006, 20.663], [5.117, 0.093, 19.012], [3.387, 9.106, 24.075], [6.888, 5.326, 22.688], [1.638, 10.253, 24.497], [10.396, 2.875, 20.31], [5.135, 10.253, 24.498], [1.634, 7.811, 24.45], [8.638, 4.999, 24.504], [4.963, 5.653, 18.949], [3.424, 2.841, 20.293], [6.887, 9.105, 24.077], [8.768, 5.914, 16.777], [1.637, 6.44, 22.98], [6.887, 0.073, 22.683], [3.384, 7.851, 22.495], [8.65, 6.679, 20.778], [7.984, 1.234, 11.876], [6.249, 2.165, 16.472], [3.182, 8.843, 16.367], [7.323, 8.676, 16.463], [0.009, 1.665, 16.142], [8.096, 4.702, 16.612], [3.479, 1.499, 18.846], [6.126, 5.327, 14.067], [7.526, 7.018, 13.104], [2.574, 5.968, 16.045], [8.019, 4.088, 15.395], [8.469, 0.288, 16.97], [0.105, 5.541, 14.868], [6.973, 9.381, 18.814], [5.259, 10.299, 16.983], [3.732, 5.318, 16.224], [1.645, 6.708, 20.879]]}, "structure_after_r2SCAN": {"cell_angstrom": [10.5, 10.5, 30.0], "elements": "O Si Si Si O O O Si O O O Si Si O Si O Si Si Si O Si O O Si O O O Si Si O O O O O Si O O Si O O Si O O O O Si O O Si O O O O Si O Si O O O Si Si O O Si O O O O O O O O O O O O O O O Hf O O O Hf O O O Hf O O Hf O Hf O O O O Hf O O O Hf O O Hf O O Hf Hf Hf O O O Hf O Hf O O O O O Hf Hf Hf Hf O O O Hf Hf O O Hf O O O Hf Hf Hf O Hf O O O O Ba Ba Ba Ba B O Ba O O O O Ba O O B O", "tags": "00111100000110111001000110100110001110100111110011010100111110001101111012212111111212121221211121122221122121122121221212122111122212221121222111111111111111111", "positions_angstrom": [[3.377, 3.662, 6.174], [4.443, 4.417, 7.157], [7.106, 6.486, 9.351], [3.256, 1.243, 12.469], [7.365, 3.766, 12.357], [1.473, 6.368, 12.191], [4.053, 10.207, 8.622], [3.452, 9.07, 7.619], [10.32, 10.194, 5.987], [0.429, 7.787, 7.27], [9.6, 4.135, 7.485], [3.404, 8.931, 12.188], [4.708, 10.41, 10.097], [0.727, 4.237, 5.53], [3.155, 3.604, 14.201], [3.956, 1.054, 10.988], [0.763, 7.727, 11.564], [1.226, 7.245, 8.619], [0.24, 4.218, 8.604], [1.609, 3.527, 14.394], [5.361, 7.169, 7.102], [0.87, 9.965, 8.442], [9.397, 2.346, 5.496], [8.237, 7.798, 11.86], [0.775, 1.288, 10.216], [4.699, 8.564, 6.715], [7.78, 3.101, 10.148], [9.644, 3.925, 5.898], [10.428, 0.563, 9.117], [1.808, 8.914, 11.906], [9.016, 10.494, 9.761], [4.219, 6.012, 7.035], [7.773, 5.666, 8.129], [6.551, 6.678, 6.11], [0.913, 2.622, 11.146], [5.048, 3.458, 10.999], [10.476, 3.674, 10.072], [0.819, 9.331, 6.942], [4.038, 3.957, 15.519], [2.749, 7.837, 8.457], [1.814, 3.294, 6.376], [8.154, 7.262, 10.296], [1.709, 1.649, 12.381], [3.56, 10.236, 13.154], [3.531, 4.938, 13.252], [3.089, 6.074, 12.22], [6.019, 4.172, 6.765], [0.948, 5.666, 8.715], [7.749, 0.066, 10.776], [6.306, 0.204, 10.011], [9.992, 1.498, 7.864], [9.842, 7.872, 12.281], [1.41, 1.772, 5.966], [3.72, 4.101, 10.249], [2.364, 9.515, 6.491], [7.235, 5.285, 6.62], [3.755, 7.463, 12.838], [2.369, 3.436, 10.805], [0.568, 7.761, 9.993], [8.504, 2.751, 11.635], [6.577, 3.94, 10.879], [4.112, 3.984, 8.682], [5.928, 7.349, 8.63], [10.37, 1.303, 6.282], [6.423, 5.444, 10.378], [10.021, 2.826, 12.181], [1.483, 3.366, 7.974], [7.66, 9.298, 11.751], [4.393, 9.036, 10.925], [3.945, 2.328, 13.49], [3.608, 5.68, 10.743], [8.346, 4.826, 5.503], [10.656, 6.999, 18.145], [3.643, 5.524, 22.035], [10.641, 0.273, 22.032], [8.906, 1.66, 20.115], [7.141, 8.051, 21.845], [8.829, 4.192, 19.763], [1.911, 0.212, 16.359], [3.568, 8.37, 19.813], [5.609, 4.198, 19.623], [1.885, 1.717, 20.089], [5.39, 9.405, 19.968], [10.642, 4.05, 23.421], [3.62, 7.071, 18.292], [8.89, 2.756, 23.792], [0.171, 4.513, 17.998], [1.892, 1.386, 22.314], [7.029, 1.657, 18.197], [5.391, 8.008, 23.8], [3.643, 4.048, 23.417], [10.589, 9.71, 18.175], [5.394, 1.385, 22.315], [4.917, 5.974, 16.332], [1.834, 9.474, 19.972], [10.613, 1.763, 18.089], [3.64, 2.797, 21.831], [8.907, 0.363, 18.407], [5.394, 1.675, 20.189], [1.896, 5.196, 23.851], [3.642, 0.27, 22.029], [8.892, 6.642, 22.332], [1.891, 2.756, 23.785], [7.521, 4.274, 17.413], [1.9, 5.681, 18.44], [8.892, 10.452, 23.848], [10.643, 5.526, 22.039], [7.164, 8.29, 19.783], [10.641, 9.305, 23.427], [1.848, 0.405, 18.357], [3.664, 4.528, 18.129], [5.392, 2.755, 23.787], [10.634, 2.801, 21.834], [8.992, 5.739, 18.447], [5.392, 5.195, 23.85], [10.636, 8.353, 19.724], [10.633, 8.052, 21.846], [8.889, 8.009, 23.807], [3.579, 9.697, 18.249], [7.141, 2.799, 21.832], [7.106, 6.882, 18.236], [8.891, 1.389, 22.317], [7.175, 2.935, 19.734], [5.394, 6.637, 22.328], [7.143, 4.048, 23.42], [8.894, 9.432, 20.007], [5.366, 6.895, 20.202], [1.896, 4.202, 19.843], [5.348, 0.282, 18.449], [3.642, 9.304, 23.424], [7.144, 5.524, 22.037], [1.893, 10.451, 23.846], [10.664, 3.071, 19.623], [5.391, 10.451, 23.846], [1.889, 8.009, 23.799], [8.894, 5.197, 23.852], [5.296, 5.834, 18.468], [3.682, 3.031, 19.641], [7.142, 9.303, 23.426], [8.666, 5.943, 16.257], [1.892, 6.638, 22.329], [7.143, 0.271, 22.032], [3.64, 8.049, 21.843], [8.907, 6.896, 20.145], [7.992, 1.236, 11.884], [6.566, 1.958, 15.749], [3.44, 8.842, 15.948], [7.505, 8.674, 15.991], [0.156, 1.533, 15.316], [8.21, 4.618, 16.273], [3.737, 1.708, 18.183], [6.273, 5.353, 14.202], [7.506, 7.056, 13.037], [2.47, 5.719, 16.289], [8.442, 3.84, 15.191], [8.634, 0.356, 16.316], [0.266, 5.561, 14.9], [7.2, 9.611, 18.25], [5.475, 10.303, 16.398], [3.746, 5.193, 16.243], [1.86, 6.9, 20.156]]}, "run_times": ["melt and quench of 2 cells with the learned potential PET-MAD, 64 runs (161 atoms): 2,412 to 5,776 s each on 4 vCPUs (AMD EPYC, Intel Xeon).", "r²SCAN relaxation, 127 runs (161 atoms): 145 to 1,361 s each on 16 vCPUs (AMD EPYC, Intel Xeon).", "HSE06 single point, 4 runs (161 atoms): 415 to 1,049 s each on 16 vCPUs (AMD EPYC, Intel Xeon)."]}